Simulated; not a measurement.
{"formula": "Bi3MnO6", "space_group": "Cmc2_1", "property": "band gap", "method": {"name": "HSE06, without phonons or spin–orbit coupling, but for the values that name the coupling", "program": "dft", "known_error": "In our tests on 44 magnetic insulators of 3d metals, HSE06 missed the measured gap, mostly an edge of absorption, by 0.7 eV on average, and was usually too wide."}, "notes": ["The least direct gap is taken within one spin.", "HSE06's band edges were sought on its k-mesh, at points where the ground state's bands lie at or near their edges, and where its own levels pointed to a narrower gap. So a place that symmetry doesn't fix is usually taken from those bands, and is only rough.", "That is with the moments along c, and is only an estimate, since a magnet's band edges may be other states in the two methods.", "Coordinates of k are in the reciprocal axes of the conventional cell.", "The remaining notes are on the crystal's structure and ground state.", "r²SCAN+U can choose the wrong magnetic order, or give one to a crystal that really has none."], "caution": "The crystal's structure or ground state is in some doubt; see the notes after the results.", "values": {"band_gap_eV": 1.91, "gap_type": "indirect, but nearly direct", "valence_top_at": "zone-boundary point k = (0, 1, 0)", "conduction_bottom_at": "near k = (0, 0.94, 0.23)", "least_direct_gap_eV": 1.92, "least_direct_gap_at": "near k = (0, 0.94, 0.23)", "band_gap_with_spin_orbit_eV": 1.86, "sizes_of_the_largest_moments_within_atomic_spheres_μB": {"Mn": 3.26}}, "structure": {"cell": {"a": 9.626, "b": 11.362, "c": 5.462}, "sites": [["Bi", "4a", 0, 0.101, 0], ["Bi", "8b", 0.2073, 0.3711, 0.017], ["Mn", "4a", 0, 0.3746, 0.5066], ["O", "4a", 0, 0.2842, 0.7898], ["O", "4a", 0, 0.4724, 0.2079], ["O", "8b", 0.1408, 0.0238, 0.7382], ["O", "8b", 0.1666, 0.2852, 0.367]], "relaxed_in": "r²SCAN+U (U = 1.7 eV on Mn)", "starting_structure": "a calculated one from the Alexandria database"}, "ground_state": {"method": "r²SCAN+U", "program": "dft", "energy_above_hull_meV_per_atom": 75, "band_gap_eV": 0.93, "band_gap_with_spin_orbit_eV": 0.88, "magnetic_order": "ferromagnetic", "kind_of_order_is_decided_in_this_method": false}, "notes_on_the_results": {"notes": ["At their nearest, the two edges' k-points lie 0.27 Å⁻¹ apart.", "Both edges belong to the majority spin.", "The gap with spin–orbit coupling is HSE06's, less the 0.05 eV that the coupling takes from the gap in r²SCAN+U on this structure.", "The remaining notes are on the crystal's structure and ground state.", "The magnetic order is undecided, since the lowest states are too close to rank with confidence.", "The gap depends on the order: in r²SCAN+U and on the same k-points, another state, with opposed spins and no net moment, has a gap that is 0.18 eV wider."]}, "run_times": {"this_property": ["HSE06 single point with band energies (20 atoms, 36 k-points, bands at 7 k-points, spin-polarised): 94 s on 16 vCPUs (AMD EPYC)."]}}